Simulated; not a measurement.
{"formula": "MgZrAgSn", "space_group": "Pmmm", "property": "optical response and colour of a metal", "method": {"name": "r²SCAN", "program": "dft", "known_error": "In our tests on 21 metals, its reflectance near 633 nm missed the measured one by 4 percentage points in the median, but by 19 to 28 in copper, TiN and AuAl₂, and in an earlier test by 38 in VN."}, "notes": ["The spectrum is that of independent particles, without local fields or spin–orbit coupling. The free electrons' damping isn't calculated, but taken as 0.1 eV. The transitions between bands are smeared by 0.1 eV, and their lifetimes, which would smooth peaks and dips, are left out.", "A reflectance is a flat surface's at normal incidence, and the colour is that of its mirror reflection in daylight. They and ε are means over polarisations. The film is free-standing and has that mean ε, and the sunlight is AM1.5G. The sphere is far smaller than the wavelength, and a value for a range is a mean over photon energy. The dip is the lowest clear local minimum from 390 to 750 nm, and its place is only rough.", "r²SCAN puts the filled d bands of Ag too high, so any transitions from them begin too low, in a true metal by some tenths of an eV.", "The lowest plasmon is taken as the first energy at which ε₁ rises through zero with an ε₂ under 2, or under 5 if that zero is sharp. The strongest peak of energy loss can lie far higher. Over 8 eV ε₁ often grazes zero, so the plasmon can be many eV wide, and another zero could have counted. Its energy hasn't been tested against measurement."], "structure": {"cell": {"a": 4.152, "b": 4.238, "c": 4.649}, "sites": [["Mg", "1a", 0, 0, 0], ["Zr", "1g", 0, 0.5, 0.5], ["Ag", "1f", 0.5, 0.5, 0], ["Sn", "1d", 0.5, 0, 0.5]], "relaxed_in": "r²SCAN", "starting_structure": "a calculated one from the Alexandria database"}, "values": {"unscreened_plasma_energy_of_free_electrons_eV": 4.38, "least_unscreened_plasma_energy_over_polarisations_eV": 3.3, "polarisation_of_plasmon_and_onset": "along a", "lowest_plasmon_eV": 14.15, "interband_onset_eV": null, "reflectance_percent": {"450 nm": 47, "550 nm": 47, "633 nm": 48, "650 nm": 49}, "permittivity_at_633_nm": {"ε1": 3.7, "ε2": 17}, "dip_in_reflectance": {"wavelength_nm": 390, "reflectance_percent": 44}, "interband_ε2": {"0.5 eV": 20, "0.75 eV": 17, "1 eV": 17, "1.25 eV": 19, "1.5 eV": 20, "2 eV": 16, "3 eV": 13, "5 eV": 11}, "colour_CIELAB": {"L*": 74, "a*": -1, "b*": 1, "C*": 1}, "sunlight_absorbed_by_an_opaque_piece_percent": 48, "daylight_through_a_10_nm_film_percent": 27, "width_of_hyperbolic_range_eV": 0.0, "absorption_of_a_small_sphere_in_water_um2_per_um3": {"400 to 700 nm": 15, "700 to 1350 nm": 6.0}, "mean_interband_ε2_from_800_to_2500_nm": 18}, "ground_state": {"method": "r²SCAN", "program": "dft", "energy_above_hull_meV_per_atom": 88, "magnetic_order": "none"}, "notes_on_the_results": {"notes": ["The free electrons' plasma energy is 4.38 eV (5.0 along a, 4.6 along b and 3.3 along c). The plasmon is given for light polarised along a, where the crystal conducts best. That polarisation's ε₁ first rises through zero at 1.18 eV, but with an ε₂ of 20 that is too damped to count as a plasmon. The lowest zero that is sharp, or has little loss, is the plasmon at 14.15 eV.", "Up to 8 eV, the mean ε₂ of the transitions between bands has a local peak of 21 at 1.4 eV. For light polarised along a, the ε₂ of the transitions between bands is already over 1 at 0.3 eV, the lowest energy that is looked at, so no onset is given. A clear window, in which it stays under 1 just above the plasmon, is looked for only where the plasmon lies under 5 eV.", "At 633 nm, by axis, ε is −0.19 + 15i along a, 1.5 + 15i along b and 9.6 + 20i along c. Depending on the polarisation, it reflects 49% along a, 47% along b and 49% along c, a contrast of 2 points.", "The absorption of a small sphere of it in water has no strong, clear peak between 0.5 and 5 eV, but rises to 47 μm² per μm³ by 5 eV. The sphere's plasmon needs ε₁ near −3.5 and a small ε₂.", "From 3.31 eV to 4.46 eV, ε₁ is negative for one polarisation and positive for another, and that is the widest of several such stretches. But to count as hyperbolic it has to be larger in size than ε₂ in both, and no such range is 0.05 eV wide. Within that stretch it comes nearest at 3.56 eV, where ε is 0.45 + 11i along a, 3.5 + 14i along b and −2.7 + 13i along c."]}, "run_times": {"this_property": ["r²SCAN single point with independent-particle optics (4 atoms, 720 k-points, 360-point k-mesh for the optics, 59 bands, k·p interpolation between the k-points): 39 s on 4 vCPUs (AMD EPYC)."]}}